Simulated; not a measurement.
{"property": "capture of carriers at a defect's level", "host": "4H-SiC", "formula": "SiC", "space_group": "P6_3mc", "defect": "vanadium (V, which isn't a vacancy) on a site of Si next to a vacancy of C", "symbol": "V_Si–v_C", "level": "(-1/-2)", "lies_on": "the hexagonal site of C and the hexagonal site of Si", "method": "Every value is calculated by DFT, and not measured, in our plane-wave PAW DFT code. Each is under its method's name: the screened hybrid HSE06; DD-r²SCAN, which is r²SCAN with a share of 1/ε∞ = 0.151 of unscreened exact exchange; the middle-range hybrid HISS; or plain r²SCAN, whose gap is too narrow. The cell has 160 sites, on r²SCAN's lattice, with a shifted 2×2×2 k-mesh and smooth cutoffs centred on 390 eV (HSE06, DD-r²SCAN, HISS and r²SCAN). Each charge's start came from a search of many sites, shapes and spins in r²SCAN and HSE06, on an earlier build. HSE06 relaxed those starts. To find two states that a downhill path joins, one charge's structure is then given the other charge and relaxed. Each method relaxed both states at those spins, and followed each along the line through the minima, with closed shells kept unpolarised. Lower electronic states were searched for at both minima's structures, and not at the other points. The points take a looser SCF tolerance than the default, which moved a test's energy by under 0.2 meV. Where the carrier leaves its orbital on the defect, the difference of the two curves is extended as a straight line. Levels have Kumagai and Oba's correction (Phys. Rev. B 89, 195205), and count from that method's own band edges. The ions beyond the cell are added, as a second vibration that a point charge displaces, to the relaxation energies, Huang–Rhys factors, light, barriers and cross-sections. Cross-sections follow Alkauskas, Yan and Van de Walle (Phys. Rev. B 90, 075202), on each method's anharmonic curves. All take HSE06's electron–phonon coupling with the bands within 26 meV of the edge, uncorrected for the cell's charge, and a point charge's Sommerfeld factor at HSE06's harmonic mean mass. That analysis is by our own code. There is no spin–orbit coupling, dispersion term, vibrational entropy or narrowing of the gap by vibrations.", "lab_check": {"result": "This kind missed most of the marks that were set before it was compared with measurements. Only its levels passed. The figures are HSE06's, mostly for Si, Ge and GaN, and no gate oxide or silicon nitride was checked.", "levels": "Passed in HSE06 and DD-r²SCAN, and missed in the other two. 55 of 57 were found, and missed by 0.13 eV on average (10% of the gap), and by up to 0.67. DD-r²SCAN's missed by 0.13, HISS's by 0.18 and r²SCAN's by 0.28. Differences within a host missed by 0.14 eV, which is 90% of their mean size, though those over 0.2 eV had the right sign in 93% of pairs. The only three in oxides (Ga₂O₃ and ZnO) were all about 0.4 eV too shallow (34 to 71% of their depth). HSE06's gaps of GaN and AlN are 8% too narrow, and the other hybrids' 5 to 16% too wide. Oxides' gaps may be further off.", "relaxation_energies": "Missed. 20 were too large by 0.17 eV on average (53% of the measured mean), as an offset and not a factor, and the other hybrids' were larger still. In GaN about 0.07 eV of that comes from how the measured ones are defined. Changes within a host were good to 28%, and those over 0.1 eV had the right sign in 96% of pairs. Ten phonon energies were 37% too low, largely as they leave out the ions beyond the cell.", "light": "Missed. All 16 energies were too low, by 0.45 eV on average (17%; DD-r²SCAN's missed by 12% and HISS's by 11%) and by up to 1.3 in ZnO, though changes over 0.2 eV within a host all had the right sign. Ten widths in GaN were within 11% on average, but their order was unreliable.", "cross_sections": "Missed badly. 30 of 44 got a value. The 16 that release under three times their relaxation energy were off by a median factor of 10, and by up to 10⁵. The other 14 were off by a median factor of about 6,000, and by up to 10¹⁰ or more, nearly all too low, as were all 7 at attractive centres.", "barriers": "Missed. The cross-sections' own had a value for only 11, which missed by 0.02 eV on average, or as much as their size. Of the 16 classical barriers on the curves, 8 were under 0.1 eV, and the rest were 0.12 to 2.3 eV. So a high barrier or a small cross-section here doesn't show that the real capture is slow."}, "known_error": "A random sample, of 69 levels of 25 defects, was repeated in HSE06 in a cell about twice as large, at one k-point. In gaps over 2 eV the levels moved by 0.3% of the gap on average, the relaxation energies by 1.5% of their mean and the barriers by 5% of theirs. In narrower gaps those were 1.3%, 7% and 27%, the last mostly in a few cases. Cross-sections typically moved under twofold, but at worst by over 10⁵ (in Ge). By the later, fuller set of those repeats, about one in nine distances between the minima, and one in seven Huang–Rhys factors, moved by 10% or more. Searching 26 crossings in all coordinates changed their barriers by about 20% of their mean, and lowered 5 by over 0.1 eV. In a small cell, VASP's HSE06 repeated 172 sums of the two relaxation energies to 0.3% of their mean in the wider gaps, and to 0.5% in the narrower. In one more it ended in another electronic state, and was 55% higher. A barrier that rests on an extended curve is rough. Searching 61 defects again, with three times the random moves, found a lower state at 7 of their 183 stable charges (4%).", "definitions": "Q is the mass-weighted distance along the straight line from the higher charge's minimum (x = 0) to the lower's (x = 1). A charge's relaxation energy is its energy at the other's structure above its own minimum. Its phonon energy is from the cell's curvature along Q about that minimum, and its Huang–Rhys factor counts the phonons in its relaxation. A barrier on the curves is the least classical energy at which the two states meet, with the carrier at its band's edge. Tunnelling or a crossing off the line can make a real activation energy far lower, and a repulsive centre's field adds to it. Marcus's is (released − λ)²/4λ, for the mean relaxation energy λ, where the two are within twofold. A capture is inverted if it releases more than the final charge's relaxation energy. Light's energies are vertical ones, between the level and that band's edge. They're given where they lie in the gap and both charges keep the carrier on the defect, and don't show that it glows. A width is at half height, for a Gaussian. It takes one vibration along the line for all those in the cell, and so is narrower than they would give wherever soft and stiff ones both take part. A cross-section is for direct capture by many phonons alone, into one final structure, and is the coefficient over √(3kT/m), with the density-of-states mass. It leaves out capture through excited or hydrogen-like states, other vibrations, Auger capture and light, so a real one can be far larger. The carrier is taken to be in its band, though many oxides trap holes by themselves. A host's atom between the sites, with an empty site beside it, has sometimes just swung aside by about 1 Å, with its bonds whole. A small v is a vacancy.", "notes_with_values_in_HSE06_unless_they_name_another_method": ["Some of these results are doubtful; see the notes after them."], "band_gap_eV": {"HSE06": 3.14, "DD-r²SCAN": 3.5, "HISS": 3.68, "r²SCAN": 2.61}, "level_above_valence_band_eV": {"HSE06": 2.69, "DD-r²SCAN": 2.83, "HISS": 2.93, "r²SCAN": 2.49}, "distance_between_the_minima_u½Å": {"HSE06": 0.76, "DD-r²SCAN": 0.78, "HISS": 0.95, "r²SCAN": 0.77}, "longest_move_of_an_atom_Å": {"HSE06": 0.07, "DD-r²SCAN": 0.08, "HISS": 0.1, "r²SCAN": 0.08}, "part_of_each_relaxation_energy_from_ions_beyond_the_cell_eV": 0.09, "states": [{"charge": -1, "net_spin_μB": 0, "structure_in_HSE06": "One V lies 0.49 Å from a 4-fold site of Si, with 3 C at 2.09 Å and 3 Si at 2.58 to 2.59 Å. A 4-fold site of C is empty, 1.40 Å from the V.", "relaxation_energy_eV": {"HSE06": 0.31, "DD-r²SCAN": 0.32, "HISS": 0.38, "r²SCAN": 0.3}, "phonon_energy_meV": {"HSE06": 57, "DD-r²SCAN": 57, "HISS": 51, "r²SCAN": 54}, "Huang_Rhys_factor": {"HSE06": 4.6, "DD-r²SCAN": 4.8, "HISS": 6.4, "r²SCAN": 4.6}}, {"charge": -2, "net_spin_μB": 1, "structure_in_HSE06": "One V lies 0.55 Å from a 4-fold site of Si, with 3 C at 2.12 to 2.16 Å and 3 Si at 2.53 Å. A 4-fold site of C is empty, 1.35 Å from the V.", "relaxation_energy_eV": {"HSE06": 0.3, "DD-r²SCAN": 0.3, "HISS": 0.39, "r²SCAN": 0.28}, "phonon_energy_meV": {"HSE06": 55, "DD-r²SCAN": 54, "HISS": 54, "r²SCAN": 51}, "Huang_Rhys_factor": {"HSE06": 4.5, "DD-r²SCAN": 4.7, "HISS": 6.3, "r²SCAN": 4.4}}], "electron_capture": {"reaction": "V_Si–v_C(-1) + e⁻ → V_Si–v_C(-2)", "centre": "repulsive", "energy_released_eV": {"HSE06": 0.45, "DD-r²SCAN": 0.67, "HISS": 0.75, "r²SCAN": 0.12}, "barrier_rests_on_an_extended_curve_in": "HSE06, DD-r²SCAN and HISS", "barrier_on_the_curves_eV": {"HSE06": 0.02, "HISS": 0.08, "r²SCAN": 0.02}, "Marcus's_barrier_eV": {"HSE06": 0.02, "DD-r²SCAN": 0.11, "HISS": 0.09, "r²SCAN": 0.02}, "emitted_light_eV": {"HSE06": 0.16, "DD-r²SCAN": 0.37, "HISS": 0.36}, "absorbed_light_that_frees_the_carrier_eV": {"HSE06": 0.76, "DD-r²SCAN": 0.99, "HISS": 1.13, "r²SCAN": 0.42}, "direct_multiphonon_cross_section_at_300_K_cm²": {"HSE06": 5.3e-17, "DD-r²SCAN": 1.3e-17, "HISS": 2.4e-17, "r²SCAN": 3.1e-17}, "its_range_among_the_hybrids_in_decades": 0.6, "in_HSE06": {"coupling_eV_per_u½Å": 0.064, "coupling_taken_at": "V_Si–v_C(-2)", "Sommerfeld_factor_at_300_K": 0.014, "coefficient_at_300_K_cm³_per_s": 1e-09, "cross_section_cm²": {"150 K": 1.5e-17, "450 K": 9.4e-17}, "its_activation_energy_near_300_K_eV": 0.04}}, "hole_capture": {"reaction": "V_Si–v_C(-2) + h⁺ → V_Si–v_C(-1)", "centre": "attractive", "energy_released_eV": {"HSE06": 2.69, "DD-r²SCAN": 2.83, "HISS": 2.93, "r²SCAN": 2.49}, "barrier_on_the_curves_eV": {"HSE06": "over 2.5", "DD-r²SCAN": "over 2.5", "HISS": "over 2.5", "r²SCAN": "over 2.5"}, "Marcus's_barrier_eV": {"HSE06": "over 2.5", "DD-r²SCAN": "over 2.5", "HISS": "over 2.5", "r²SCAN": "over 2.5"}, "emitted_light_eV": {"HSE06": 2.38, "DD-r²SCAN": 2.51, "HISS": 2.55, "r²SCAN": 2.19}, "its_width_at_0_K_eV": {"HSE06": 0.36, "DD-r²SCAN": 0.36, "HISS": 0.37, "r²SCAN": 0.35}, "absorbed_light_that_frees_the_carrier_eV": {"HSE06": 2.98, "DD-r²SCAN": 3.13, "HISS": 3.32}, "doubts_on_the_cross_section": "In HSE06 the capture releases over three times its relaxation energy, where one vibration gives far too little, and other routes usually take over. An attractive centre often captures much faster through its hydrogen-like states.", "direct_multiphonon_cross_section_at_300_K_cm²": {"HSE06": "under 1e-24", "DD-r²SCAN": "under 1e-24", "HISS": "under 1e-24", "r²SCAN": "under 1e-24"}, "in_HSE06": {"coupling_eV_per_u½Å": 0.011, "coupling_taken_at": "V_Si–v_C(-2)", "Sommerfeld_factor_at_300_K": 27.0}}, "agreement_between_methods": {"the_level_lies": {"in the gap's upper half": "HSE06, DD-r²SCAN, HISS and r²SCAN"}, "the_lower_barrier_on_the_curves_is": {"the electron's": "HSE06, DD-r²SCAN, HISS and r²SCAN"}, "the_electron's_capture_is": {"inverted": "HSE06, DD-r²SCAN and HISS", "not inverted": "r²SCAN"}, "the_hole's_capture_is": {"inverted": "HSE06, DD-r²SCAN, HISS and r²SCAN"}, "range_of_λ_among_the_hybrids_as_percent_of_its_mean": 25}, "atoms_in_HSE06": {"orbital_that_takes_the_carrier": "By Löwdin's projections at x = 0.5 and one k-point, which can make like atoms differ, it has 68% on V1 (mostly d), and 2% on the half of the atoms that is furthest from the defect.", "bonds_and_near_distances_that_change_most_Å_from_-1_to_-2": ["Si1–Si2 3.024 → 2.938", "C1–V1 2.085 → 2.160", "C2–V1 2.085 → 2.159", "Si3–V1 2.586 → 2.531", "Si2–V1 2.583 → 2.528", "Si1–V1 2.582 → 2.528", "C3–V1 2.087 → 2.122"], "shortest_distances_between_a_vacancy's_neighbours_Å": ["Si–V 2.58 → 2.53 (3.08 in the perfect crystal)", "Si–V 2.58 → 2.53 (3.08 in the perfect crystal)", "Si–V 2.59 → 2.53 (3.08 in the perfect crystal)", "Si–Si 3.02 → 2.94 (3.08 in the perfect crystal)", "Si–Si 3.03 → 3.02 (3.08 in the perfect crystal)", "Si–Si 3.03 → 3.02 (3.08 in the perfect crystal)"], "columns": "atom | place at x = 0, in Å from the defect's middle | move to x = 1, in Å | moments at x = 0 and 1, in μB | Bader charges likewise", "nearest_atoms": ["V1 | 0.00 0.00 -0.70 | -0.04 -0.03 0.05 | 0.00 0.98 | 1.30 1.26", "Si1 | 1.51 -0.87 1.20 | -0.01 0.04 -0.02 | 0.00 -0.02 | 1.93 1.82", "Si2 | 0.00 1.75 1.20 | 0.03 -0.03 -0.02 | 0.00 -0.02 | 1.93 1.82", "Si3 | -1.52 -0.88 1.20 | 0.00 0.00 0.02 | 0.00 -0.03 | 1.93 1.81", "C1 | 0.00 1.80 -1.75 | 0.00 0.02 -0.01 | 0.00 0.01 | -2.60 -2.68", "C2 | 1.56 -0.90 -1.75 | 0.02 -0.01 -0.01 | 0.00 0.01 | -2.60 -2.68", "C3 | -1.56 -0.90 -1.75 | -0.03 -0.02 -0.04 | 0.00 0.00 | -2.61 -2.69"]}, "curves_in_HSE06": {"columns": "x | Q in u½Å | the cell's energy in eV above its own minimum, of V_Si–v_C(-1) | of V_Si–v_C(-2). Brackets mark a point that the curve leaves out, as one charge's electrons are changing their state there or before it, and a dash one that wasn't obtained.", "points": ["-3.37 | -2.55 | 2.602 | –", "-2.48 | -1.88 | 1.403 | –", "-1.64 | -1.24 | 0.604 | –", "-0.80 | -0.60 | 0.142 | (0.571)", "0.00 | 0.00 | 0.000 | 0.207", "0.25 | 0.19 | 0.014 | 0.116", "0.50 | 0.38 | 0.055 | 0.052", "0.75 | 0.57 | 0.123 | 0.013", "1.00 | 0.76 | 0.217 | 0.000", "1.82 | 1.38 | 0.713 | 0.139", "2.72 | 2.06 | 1.553 | 0.597", "3.64 | 2.75 | 2.729 | 1.397", "4.61 | 3.49 | 4.292 | 2.597"]}, "host_crystal": {"primitive_cell_Å": ["3.0779 0.0000 0.0000", "-1.5390 2.6655 0.0000", "0.0000 0.0000 10.0772"], "supercell_matrix": [[0, 4, 0], [2, -1, -1], [-5, -2, 0]], "nearest_image_Å": 12.3, "means_over_directions_in_r²SCAN": {"optical_permittivity": 6.64, "static_permittivity": 10.0, "mean_longitudinal_optical_phonon_meV": 121}, "masses_of_one_band_and_valley_in_HSE06": {"electron": {"density_of_states": 0.35, "harmonic_mean": 0.34}, "hole": {"density_of_states": 1.6, "harmonic_mean": 0.68}}}, "notes_on_the_results": {"notes_with_values_in_HSE06_unless_they_name_another_method": ["This V_Si–v_C(-2) lies 0.16 eV above the lowest that was found at that charge, which lies on the hexagonal site of C and the quasi-cubic site of Si. The level between the two charges' lowest states, which needs a change of site, is at 2.53 eV from the valence band's edge."]}, "run_times": ["HSE06 relaxation and search for lower electronic states in our DFT code, 4 runs (159 atoms): 31 to 123 s each on one H100.", "HSE06 in our DFT code: both charges' relaxations, the points of both curves, and the searches for lower electronic states (159 atoms): 336 s on one H100.", "HSE06 relaxation of the perfect supercell, and band edges in the primitive cell, in our DFT code (160 atoms): 12 s on one H200.", "HSE06 electron–phonon couplings with the band edges in our DFT code (159 atoms): 100 s on one H100.", "DD-r²SCAN in our DFT code: both charges' relaxations, the points of both curves, and the searches for lower electronic states (159 atoms): 374 s on one H100.", "DD-r²SCAN relaxation of the perfect supercell, and band edges in the primitive cell, in our DFT code (160 atoms): 15 s on one H100.", "HISS in our DFT code: both charges' relaxations, the points of both curves, and the searches for lower electronic states (159 atoms): 474 s on one H100.", "HISS relaxation of the perfect supercell, and band edges in the primitive cell, in our DFT code (160 atoms): 33 s on one H200.", "r²SCAN in our DFT code: both charges' relaxations, the points of both curves, and the searches for lower electronic states (159 atoms): 1,002 s on 32 vCPUs (Intel Xeon 6975P-C).", "r²SCAN relaxation of the perfect supercell, and band edges in the primitive cell, in our DFT code (160 atoms): 17 s on 32 vCPUs (AMD EPYC)."]}